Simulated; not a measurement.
{"material": "Hf0.5Zr0.5O2 with Y on 18.8% of the cation sites and compensating vacancies on 4.69% of the O sites, stress-free", "wanted": "its permittivity, stiffness and piezoelectric constants", "series": ["Hf0.5Zr0.5O2 with 6 X on cation sites and 3 anion vacancies, in a cell of 32 formula units, stress-free: the element X changes", "Hf0.5Zr0.5O2 with 2n Y on cation sites and n anion vacancies, in a cell of 32 formula units, stress-free: the number n changes", "Fluorite oxides with 6 Y on cation sites and 3 anion vacancies, in a cell of 32 formula units, stress-free: the host changes"], "method": "Plane-wave PAW DFT in our DFT code, at 0 K, in a neutral periodic cell of 32 formula units, Hf13Zr13Y6O61, with a smooth cutoff centred at 570 eV (510 in HSE06). Structures were searched with the learned potential PET-MAD, and relaxed on the forces of r²SCAN+rVV10. The cations are in one fixed quasi-random arrangement. Vacancies and guest anions are on the lowest sites that a search of each stress-free phase found. The search for the tetragonal phase leans against forms in which Hf and Zr lose their eighth bond, so such a form can lie lower. The cell's edges are relaxed and its angles held, but for the monoclinic one. Values in r²SCAN, PBEsol, LDA and HSE06 are each relaxed again in that functional, on its own lattice. Gaps are between the last filled and the first empty level on four k-points that include Γ, after a search for lower electronic states. Optical permittivities and Born charges are by perturbation theory, on k-points that our DFT code refines. The ions' harmonic response, the stiffness and the Berry phases are by finite differences on the k-point (¼, ¼, ¼), and in HSE06 on those four points.", "definitions": "Permittivities are relative and at fixed strain, stiffnesses are at fixed field, and piezoelectric constants are the proper ones. All are those of one domain, with no part from moving walls, hopping defects or a change of phase. Axes 1, 2 and 3 are x, y and z, which lie along or near each cell's a, b and c. In the polar phase a is the long axis, and c points along the polarisation as counted from the fluorite structure. The tetragonal phase has a cell like the fluorite's, and its fourfold axis is that of its largest shift, which is usually a. d33f is along c, with the plane across it clamped. A mean is a third of the trace. The effective polar frequency is that at which one vibration with all the Born charges' strength would give the ions' part of the permittivity. The shifts are means along axis 3, for a field or a strain along it, and linearity is tested only there. Coordinations are Hoppe's effective ones.", "known_errors": ["Mean errors of r²SCAN+rVV10 against measurements at room temperature, with marks that were set beforehand: monoclinic and polar fluorites' static permittivity, 17% on 4 values (mark 25%); bulk yttria-stabilised zirconia's static permittivity, 21% on 4 values (mark 20%) and 44% on 1 change with doping, which misses; doped tetragonal and cubic films' static permittivity, 41% on 6 values (mark 25%), which misses; yttria-stabilised zirconia's optical permittivity, 9% on 1 value (mark 10%).", "For HfO2 and its alloys alone, the sizes were off by these amounts: static permittivity −31 to +145% (8 values).", "For ZrO2 and its alloys alone, the sizes were off by these amounts: static permittivity −11 to +27% (6 values); optical permittivity +9% (1 value).", "Laboratories differ by up to about half on these permittivities. Stiffnesses, piezoelectric constants, strained films and uncompensated vacancies weren't checked against measurements.", "Against denser k-meshes, in one or two doped cells, the semilocal permittivities, stiffnesses and e33 moved by 0.2% at most, and the shears' e by under 2%, but the one k-point splits tetragonal HfO2's two equal principal values by up to 6%.", "In 16 polar cells VASP, along our DFT code's patterns of shifts, differed on average by 2.9% in the ions' part of ε33, 3.7% in e33 and 0.6% in C33.", "In 3 doped hafnias, the standard deviation between two or three quasi-random arrangements was 0 to 2% in the monoclinic phase's mean static permittivity, 1 to 5% in the polar one's, 18 to 39% in the tetragonal one's and 7 to 43% in e33.", "In 5 doped zirconias, the standard deviation between two or three quasi-random arrangements was 0 to 1% in the monoclinic phase's mean static permittivity, 1 to 10% in the polar one's, 2 to 7% in the tetragonal one's and 3 to 32% in e33."], "doubts": ["Some of these results are doubtful; see the notes after them."], "phases": {"polar orthorhombic (Pca2₁)": {"mean_static_permittivity": {"r²SCAN+rVV10": 25.5, "r²SCAN": 25.9, "PBEsol": 26.8, "LDA": 30.4, "HSE06": 25.1}, "static_permittivity_11_22_33": {"r²SCAN+rVV10": [20.8, 23.9, 31.8], "r²SCAN": [21.5, 24.7, 31.3], "PBEsol": [22.2, 25.6, 32.5], "LDA": [21.3, 25.0, 44.8], "HSE06": [20.9, 23.9, 30.5]}, "mean_optical_permittivity": {"r²SCAN+rVV10": 4.66, "r²SCAN": 4.63, "PBEsol": 5.06, "LDA": 5.07, "HSE06": 4.34}, "e33_C_per_m2": {"r²SCAN+rVV10": -0.71, "r²SCAN": -0.62, "PBEsol": -0.6, "LDA": -0.09, "HSE06": -0.5}, "e31_C_per_m2": {"r²SCAN+rVV10": 0.06, "r²SCAN": -0.32, "PBEsol": 0.13, "LDA": 2.58, "HSE06": -0.28}, "e32_C_per_m2": {"r²SCAN+rVV10": -0.79, "r²SCAN": -0.79, "PBEsol": -0.68, "LDA": -0.17, "HSE06": -0.71}, "e15_C_per_m2": {"r²SCAN+rVV10": 0.1, "r²SCAN": 0.07, "PBEsol": 0.11, "LDA": 0.19, "HSE06": 0.06}, "e24_C_per_m2": {"r²SCAN+rVV10": 0.7, "r²SCAN": 0.67, "PBEsol": 0.74, "LDA": 0.94, "HSE06": 0.64}, "d33_pm_per_V": {"r²SCAN+rVV10": -1.7, "r²SCAN": -1.1, "PBEsol": -1.5, "LDA": -2.1, "HSE06": -0.8}, "d31_pm_per_V": {"r²SCAN+rVV10": 1.6, "r²SCAN": 0.1, "PBEsol": 1.7, "LDA": 10.6, "HSE06": 0.0}, "d32_pm_per_V": {"r²SCAN+rVV10": -2.1, "r²SCAN": -1.7, "PBEsol": -2.0, "LDA": -3.6, "HSE06": -1.6}, "d15_pm_per_V": {"r²SCAN+rVV10": 1.7, "r²SCAN": 1.2, "PBEsol": 1.8, "LDA": 2.9, "HSE06": 1.2}, "d24_pm_per_V": {"r²SCAN+rVV10": 9.9, "r²SCAN": 9.7, "PBEsol": 11.3, "LDA": 14.2, "HSE06": 9.2}, "d33f_pm_per_V": {"r²SCAN+rVV10": -1.96, "r²SCAN": -1.7, "PBEsol": -1.71, "LDA": -0.29, "HSE06": -1.34}, "C11_C22_C33_GPa": {"r²SCAN+rVV10": [344, 381, 369], "r²SCAN": [333, 376, 366], "PBEsol": [330, 367, 355], "LDA": [319, 392, 374], "HSE06": [330, 384, 373]}, "C23_C13_C12_GPa": {"r²SCAN+rVV10": [127, 107, 137], "r²SCAN": [123, 100, 129], "PBEsol": [124, 105, 133], "LDA": [135, 108, 141], "HSE06": [123, 95, 126]}, "C44_C55_C66_GPa": {"r²SCAN+rVV10": [72, 64, 88], "r²SCAN": [70, 61, 85], "PBEsol": [66, 61, 83], "LDA": [68, 65, 87], "HSE06": [70, 59, 85]}, "Hill_bulk_and_shear_moduli_GPa": {"r²SCAN+rVV10": [204, 90], "r²SCAN": [197, 88], "PBEsol": [197, 85], "LDA": [204, 87], "HSE06": [196, 88]}, "gap_eV": {"r²SCAN+rVV10": 4.24, "r²SCAN": 4.28, "PBEsol": 3.76, "LDA": 3.74, "HSE06": 5.39}, "lattice_constants_A": {"r²SCAN+rVV10": [5.241, 5.123, 5.127], "r²SCAN": [5.257, 5.133, 5.141], "PBEsol": [5.231, 5.114, 5.119], "LDA": [5.179, 5.077, 5.077], "HSE06": [5.247, 5.126, 5.134]}, "what_explains_them_in_r²SCAN+rVV10": {"volume_per_cation_site_A3": 34.41, "density_g_per_cm3": 7.564, "by_element": {"Y": {"coordination": 6.6, "bond_A": 2.275, "bader_charge_e": 2.24, "mean_born_charge_e": 3.94, "shift_against_O_pm_per_MV_per_cm": 1.44, "shift_against_O_pm_per_percent_of_strain": -1.07}, "Hf": {"coordination": 6.4, "bond_A": 2.122, "bader_charge_e": 2.71, "mean_born_charge_e": 5.11, "shift_against_O_pm_per_MV_per_cm": 1.25, "shift_against_O_pm_per_percent_of_strain": -0.7}, "Zr": {"coordination": 6.5, "bond_A": 2.142, "bader_charge_e": 2.68, "mean_born_charge_e": 5.26, "shift_against_O_pm_per_MV_per_cm": 1.25, "shift_against_O_pm_per_percent_of_strain": -0.39}, "O": {"coordination": 3.4, "bond_A": 2.151, "bader_charge_e": -1.37, "mean_born_charge_e": -2.6}}, "largest_shear_stress_that_the_held_shape_leaves_GPa": 0.8, "anions'_mean_polar_shift_A": 0.204, "vacancies'_and_guest_anions'_sites": [{"what": "anion vacancy", "bonded_sites": ["Hf", "Hf", "Y"], "nearest_dopant_A": 2.2, "nearest_vacancy_A": 4.8}, {"what": "anion vacancy", "bonded_sites": ["Hf", "Hf", "Zr"], "nearest_dopant_A": 3.5, "nearest_vacancy_A": 3.0}, {"what": "anion vacancy", "bonded_sites": ["Hf", "Y", "Y"], "nearest_dopant_A": 2.1, "nearest_vacancy_A": 3.0}], "effective_polar_frequency_per_cm": 272, "ions'_part_of_the_permittivity_33": {"linear": 27.1, "between fields of ±1 MV/cm": 27.7}, "with_the_ions_clamped": {"e33_C_per_m2": 0.43, "C33_GPa": 419}, "ions'_part_of_e33_C_per_m2": {"linear": -1.15, "between strains of ±0.5%": -1.15}}}, "tetragonal (P4₂/nmc)": {"mean_static_permittivity": {"r²SCAN+rVV10": 29.0, "r²SCAN": 30.7, "PBEsol": 31.0, "LDA": 27.7, "HSE06": 29.0}, "static_permittivity's_principal_values": {"r²SCAN+rVV10": [26.0, 26.7, 34.2], "r²SCAN": [27.0, 27.4, 37.6], "PBEsol": [27.7, 28.3, 37.1], "LDA": [25.4, 27.1, 30.7], "HSE06": [25.4, 26.1, 35.4]}, "mean_optical_permittivity": {"r²SCAN+rVV10": 4.72, "r²SCAN": 4.69, "PBEsol": 5.13, "LDA": 5.14, "HSE06": 4.39}, "Hill_bulk_and_shear_moduli_GPa": {"r²SCAN+rVV10": [205, 89]}, "gap_eV": {"r²SCAN+rVV10": 4.43, "r²SCAN": 4.44, "PBEsol": 3.92, "LDA": 3.91, "HSE06": 5.64}, "lattice_constants_A": {"r²SCAN+rVV10": [5.135, 5.125, 5.136], "r²SCAN": [5.149, 5.139, 5.15], "PBEsol": [5.125, 5.116, 5.125], "LDA": [5.08, 5.072, 5.08], "HSE06": [5.14, 5.129, 5.139]}, "share_of_Hf_and_Zr_with_eight_bonds_of_those_that_vacancies_allow": {"r²SCAN+rVV10": 0.62, "r²SCAN": 0.55, "PBEsol": 0.55, "LDA": 0.62, "HSE06": 0.55}, "note": "In r²SCAN+rVV10 it's nearer to the cubic phase than to the tetragonal one.", "what_explains_them_in_r²SCAN+rVV10": {"volume_per_cation_site_A3": 33.79, "density_g_per_cm3": 7.703, "by_element": {"Y": {"coordination": 7.3, "bond_A": 2.322, "bader_charge_e": 2.26, "mean_born_charge_e": 3.95, "shift_against_O_pm_per_MV_per_cm": 0.75}, "Hf": {"coordination": 6.8, "bond_A": 2.137, "bader_charge_e": 2.73, "mean_born_charge_e": 5.23, "shift_against_O_pm_per_MV_per_cm": 0.92}, "Zr": {"coordination": 6.8, "bond_A": 2.157, "bader_charge_e": 2.69, "mean_born_charge_e": 5.33, "shift_against_O_pm_per_MV_per_cm": 0.84}, "O": {"coordination": 3.5, "bond_A": 2.169, "bader_charge_e": -1.38, "mean_born_charge_e": -2.64}}, "largest_shear_stress_that_the_held_shape_leaves_GPa": 0.6, "anions'_mean_tetragonal_shift_along_a_b_c_A": [0.08, 0.01, 0.07], "vacancies'_and_guest_anions'_sites": [{"what": "anion vacancy", "bonded_sites": ["Hf", "Hf", "Zr", "Zr"], "nearest_dopant_A": 4.3, "nearest_vacancy_A": 5.7}, {"what": "anion vacancy", "bonded_sites": ["Hf", "Hf", "Y", "Zr"], "nearest_dopant_A": 2.2, "nearest_vacancy_A": 5.7}, {"what": "anion vacancy", "bonded_sites": ["Hf", "Y", "Zr", "Zr"], "nearest_dopant_A": 2.2, "nearest_vacancy_A": 5.7}], "effective_polar_frequency_per_cm": 256, "ions'_part_of_the_permittivity_33": {"linear": 22.0, "between fields of ±1 MV/cm": 22.0}}}, "monoclinic (P2₁/c)": {"mean_static_permittivity": {"r²SCAN+rVV10": 17.6, "r²SCAN": 18.0, "PBEsol": 18.5, "LDA": 17.5, "HSE06": 17.3}, "static_permittivity's_principal_values": {"r²SCAN+rVV10": [15.6, 18.1, 19.1], "r²SCAN": [15.9, 18.5, 19.5], "PBEsol": [16.3, 19.0, 20.1], "LDA": [15.6, 17.9, 19.0], "HSE06": [15.5, 17.8, 18.7]}, "mean_optical_permittivity": {"r²SCAN+rVV10": 4.5, "r²SCAN": 4.46, "PBEsol": 4.86, "LDA": 4.88, "HSE06": 4.18}, "Hill_bulk_and_shear_moduli_GPa": {"r²SCAN+rVV10": [179, 86]}, "gap_eV": {"r²SCAN+rVV10": 4.09, "r²SCAN": 4.13, "PBEsol": 3.65, "LDA": 3.6, "HSE06": 5.27}, "lattice_constants_A": {"r²SCAN+rVV10": [5.327, 5.187, 5.217], "r²SCAN": [5.35, 5.204, 5.226], "PBEsol": [5.324, 5.184, 5.211], "LDA": [5.271, 5.14, 5.172], "HSE06": [5.346, 5.206, 5.215]}, "what_explains_them_in_r²SCAN+rVV10": {"angles_deg": [90.0, 90.0, 98.5], "volume_per_cation_site_A3": 35.64, "density_g_per_cm3": 7.304, "by_element": {"Y": {"coordination": 6.5, "bond_A": 2.276, "bader_charge_e": 2.24, "mean_born_charge_e": 3.89, "shift_against_O_pm_per_MV_per_cm": 0.57}, "Hf": {"coordination": 6.6, "bond_A": 2.126, "bader_charge_e": 2.72, "mean_born_charge_e": 5.11, "shift_against_O_pm_per_MV_per_cm": 0.55}, "Zr": {"coordination": 6.2, "bond_A": 2.122, "bader_charge_e": 2.66, "mean_born_charge_e": 5.1, "shift_against_O_pm_per_MV_per_cm": 0.54}, "O": {"coordination": 3.3, "bond_A": 2.144, "bader_charge_e": -1.37, "mean_born_charge_e": -2.56}}, "largest_shear_stress_that_the_held_shape_leaves_GPa": 0.9, "vacancies'_and_guest_anions'_sites": [{"what": "anion vacancy", "bonded_sites": ["Hf", "Y", "Y"], "nearest_dopant_A": 2.0, "nearest_vacancy_A": 5.5}, {"what": "anion vacancy", "bonded_sites": ["Zr", "Zr", "Zr"], "nearest_dopant_A": 3.8, "nearest_vacancy_A": 5.2}, {"what": "anion vacancy", "bonded_sites": ["Hf", "Zr", "Zr"], "nearest_dopant_A": 3.6, "nearest_vacancy_A": 5.2}], "effective_polar_frequency_per_cm": 337, "ions'_part_of_the_permittivity_33": {"linear": 13.5, "between fields of ±1 MV/cm": 13.5}}}}, "changes": {"from": "Hf0.5Zr0.5O2, stress-free", "the polar phase's mean static permittivity": {"r²SCAN+rVV10": 2.6, "r²SCAN": 2.3, "PBEsol": 2.6, "LDA": 7.7, "HSE06": 2.4, "methods_agree_on_the_sign": "yes"}, "the polar phase's e33, in C/m²": {"r²SCAN+rVV10": 0.81, "r²SCAN": 0.75, "PBEsol": 0.84, "LDA": 1.52, "HSE06": 0.85, "methods_agree_on_the_sign": "yes"}, "the polar phase's d33 with its plane clamped, in pm/V": {"r²SCAN+rVV10": 1.92, "r²SCAN": 1.78, "PBEsol": 2.11, "LDA": 3.87, "HSE06": 1.98, "methods_agree_on_the_sign": "yes"}, "the tetragonal phase's mean static permittivity": {"r²SCAN+rVV10": -31.2, "r²SCAN": -46.6, "PBEsol": -32.4, "LDA": -18.5, "HSE06": -33.9, "methods_agree_on_the_sign": "yes"}, "the monoclinic phase's mean static permittivity": {"r²SCAN+rVV10": -0.9, "r²SCAN": -0.8, "PBEsol": -0.9, "LDA": -1.0, "HSE06": -0.8, "methods_agree_on_the_sign": "yes"}}, "r²SCAN+rVV10_structure_of_the_polar_phase": {"cell_A": [[10.481, 0.0, 0.0], [0.0, 10.246, 0.0], [0.0, 0.0, 10.253]], "fractional_positions": {"Y": "0.9915 0.9985 0.9996; 0.7450 0.4921 0.7619; 0.5144 0.7598 0.7447; 0.4986 0.4956 0.4962; 0.5116 0.2521 0.2509; 0.2483 0.4928 0.7391", "Hf": "0.9845 0.9912 0.5005; 0.0157 0.7596 0.2567; 0.0024 0.4816 0.4913; 0.0100 0.2598 0.7452; 0.7331 0.7738 0.4916; 0.7363 0.2557 0.4984; 0.5065 0.7681 0.2619; 0.4894 0.4743 0.0015; 0.5094 0.2544 0.7416; 0.2656 0.9914 0.2498; 0.2333 0.7592 0.0044; 0.2342 0.7592 0.5113; 0.2338 0.2624 0.9976", "Zr": "0.0167 0.7601 0.7594; 0.9834 0.4908 0.0032; 0.0172 0.2522 0.2476; 0.7640 0.9962 0.7477; 0.7661 0.9930 0.2449; 0.7536 0.7585 0.9941; 0.7670 0.4890 0.2606; 0.7340 0.2548 0.9984; 0.4863 0.9873 0.9967; 0.4797 0.9955 0.5043; 0.2627 0.9933 0.7553; 0.2652 0.4934 0.2458; 0.2404 0.2544 0.4966", "O": "0.8669 0.8619 0.8681; 0.8829 0.8409 0.6166; 0.8654 0.8626 0.3706; 0.8869 0.8490 0.1261; 0.9022 0.6166 0.8501; 0.9135 0.6075 0.3617; 0.8135 0.5975 0.0941; 0.8656 0.3509 0.8801; 0.8864 0.3842 0.6228; 0.8755 0.3533 0.3786; 0.8846 0.3636 0.1308; 0.9300 0.0943 0.8066; 0.8193 0.0884 0.5681; 0.9382 0.0857 0.3191; 0.8165 0.0957 0.0793; 0.6272 0.8935 0.8757; 0.6306 0.8936 0.6180; 0.6147 0.8928 0.3770; 0.6339 0.8578 0.1254; 0.6026 0.6284 0.9116; 0.6546 0.6363 0.6155; 0.6644 0.6532 0.3392; 0.6052 0.3725 0.8755; 0.6346 0.3729 0.6262; 0.6335 0.3880 0.3739; 0.6335 0.4014 0.1200; 0.6810 0.1544 0.8207; 0.5689 0.1527 0.5724; 0.6887 0.1478 0.3318; 0.5741 0.1436 0.0703; 0.3641 0.8523 0.8799; 0.3763 0.8714 0.6259; 0.3633 0.8446 0.3794; 0.3876 0.8597 0.1294; 0.3579 0.6267 0.6042; 0.4301 0.5945 0.2986; 0.3472 0.6046 0.0528; 0.3697 0.3742 0.8746; 0.3818 0.3513 0.6221; 0.3594 0.3671 0.3737; 0.3762 0.3572 0.1200; 0.4297 0.0899 0.8253; 0.3155 0.0954 0.5788; 0.4260 0.0767 0.3299; 0.3157 0.0916 0.0732; 0.1241 0.8908 0.8743; 0.1287 0.8896 0.6274; 0.1170 0.8891 0.3808; 0.1386 0.8835 0.1350; 0.1660 0.6548 0.8485; 0.0788 0.6378 0.5985; 0.1748 0.6464 0.3490; 0.0759 0.6477 0.0984; 0.1031 0.3895 0.8727; 0.1322 0.3796 0.6125; 0.1171 0.3907 0.3644; 0.1379 0.4013 0.1171; 0.1800 0.1634 0.8219; 0.0645 0.1557 0.5683; 0.1846 0.1555 0.3204; 0.0739 0.1740 0.0747"}}, "notes_on_the_results": {"doubts": ["In every method the polar cell lies 25 to 31% of the way from the pure phase to the antipolar phase or the tetragonal phase, so its piezoelectric constants can be far from an undistorted one's.", "Of two searches for the stress-free polar phase, before any neutral vacancy was added, the less distorted cell was kept, which lay 25% of the way to another phase or variant. The other, at 39%, was 24 meV per formula unit lower in r²SCAN+rVV10.", "The methods disagree widely on the polar phase's e33, in C/m²: from -0.71 to -0.09.", "In every method the tetragonal cell has distorted with the cell's own period, and only 55 to 62% of the Hf and Zr that could have eight bonds keep them. That can halve its permittivity."]}, "run_times": ["one phase's search with PET-MAD, and its r²SCAN+rVV10 relaxations in our DFT code, 3 runs (93 atoms): 1,725 to 2,870 s each on 4 vCPUs (AMD EPYC).", "one phase's search with PET-MAD, and its r²SCAN+rVV10 relaxations in our DFT code, 3 runs (93 atoms): 3,347 to 5,636 s each on 8 vCPUs (AMD EPYC).", "r²SCAN+rVV10 relaxations and responses to fields and strains, for 3 phases, in our DFT code (93 atoms): 2,858 s on 16 vCPUs (AMD EPYC).", "the phases relaxed again in r²SCAN, in our DFT code, with steps from PET-MAD (93 atoms): 144 s on 8 vCPUs (AMD EPYC).", "r²SCAN relaxations and responses to fields and strains, for 3 phases, in our DFT code (93 atoms): 1,967 s on 16 vCPUs (AMD EPYC).", "the phases relaxed again in PBEsol, in our DFT code, with steps from PET-MAD (93 atoms): 116 s on 8 vCPUs (AMD EPYC).", "PBEsol relaxations and responses to fields and strains, for 3 phases, in our DFT code (93 atoms): 1,103 s on 16 vCPUs (AMD EPYC).", "the phases relaxed again in LDA, in our DFT code, with steps from PET-MAD (93 atoms): 212 s on 8 vCPUs (AMD EPYC).", "LDA relaxations and responses to fields and strains, for 3 phases, in our DFT code (93 atoms): 1,287 s on 16 vCPUs (AMD EPYC).", "HSE06 relaxations and responses to fields and strains, for 3 phases, in our DFT code (93 atoms): 520 s on one H200."]}